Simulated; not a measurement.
{"series": "Core levels of the products of the adsorption of compounds of Ti on bare C54-TiSi₂(001)", "what_changes": "the ligands", "about": "These values are gathered from the members' own records, and the series may have further members that aren't given here. A pair of members is compared in the methods that have both. The methods disagree on it if two put it in opposite orders, each by more than any stated margin, and it's otherwise too close to tell if one is within that margin. Signs are counted likewise. A percentage is null where the mean size is within the margin. Agreement between methods doesn't show that they're right.", "quantities": [{"quantity": "Ti 2p3/2 binding energy from the Fermi level, in eV", "methods_and_checks": ["Plane-wave PAW DFT in VASP 6.6.1, as the difference of total energies with and without a core hole, corrected on a surface for the hole's periodic images. Each functional takes the same structure, which r²SCAN+rVV10 in our DFT code relaxed, mostly from a learned potential's proposal. Each element's binding energies are tied to one measured line, so the functionals' agreement on their size shows little, and it's their changes between members that test them. The runs have a frozen core, and on our test molecules r²SCAN's 2p shifts of Al, Si, P and S were on average 6 to 7% larger than all-electron PySCF's, by up to 0.6 eV, and some metals' were off by as large a share or more. A small shift whose initial- and final-state parts nearly cancel can be off by a larger one. A member with unlike atoms of an element gives the sort that its note names. Unless the quantity names an element, that atom can be of another element from one member to the next, as the one that binds comes first. Outside metals each face has its own zero, its vacuum level, so a change of binding energy between faces includes that of their potentials, and spectra wouldn't show it as it stands. Members can differ in their site and coverage, and their own records have the known errors."], "members": [{"member": "TiCl4", "note": "2p3/2 of Ti in Cl3Ti, bonded to 3 Cl, and to 2 Si and 2 Ti of the surface; its own record has a doubt; its sort is unchecked against measurements. The runs have no spin, and for such a Ti cases with and without spin compare poorly.", "RPBE": 454.39, "PBEsol": 454.36}, {"member": "TiCp(NMe2)3", "note": "2p3/2 of Ti in C6H18N3Ti, bonded to 3 N and H, and to 2 Si of the surface; its own record has a doubt; its sort is unchecked against measurements. The runs have no spin, and for such a Ti cases with and without spin compare poorly.", "RPBE": 454.46, "PBEsol": 454.42}, {"member": "Ti(NEtMe)4", "note": "2p3/2 of Ti in C9H24N3Ti, bonded to 3 N, and to 2 Si and Ti of the surface; its own record has a doubt; its sort is unchecked against measurements. The runs have no spin, and for such a Ti cases with and without spin compare poorly.", "RPBE": 454.72, "PBEsol": 454.68}]}, {"quantity": "shift of the named atom's line from the free molecule's, in eV", "methods_and_checks": ["Plane-wave PAW DFT in VASP 6.6.1, as the difference of total energies with and without a core hole, corrected on a surface for the hole's periodic images. Each functional takes the same structure, which r²SCAN+rVV10 in our DFT code relaxed, mostly from a learned potential's proposal. Each element's binding energies are tied to one measured line, so the functionals' agreement on their size shows little, and it's their changes between members that test them. The runs have a frozen core, and on our test molecules r²SCAN's 2p shifts of Al, Si, P and S were on average 6 to 7% larger than all-electron PySCF's, by up to 0.6 eV, and some metals' were off by as large a share or more. A small shift whose initial- and final-state parts nearly cancel can be off by a larger one. A member with unlike atoms of an element gives the sort that its note names. Unless the quantity names an element, that atom can be of another element from one member to the next, as the one that binds comes first. Outside metals each face has its own zero, its vacuum level, so a change of binding energy between faces includes that of their potentials, and spectra wouldn't show it as it stands. Members can differ in their site and coverage, and their own records have the known errors."], "members": [{"member": "TiCl4", "note": "2p3/2 of Ti in Cl3Ti, bonded to 3 Cl, and to 2 Si and 2 Ti of the surface; counted from free TiCl4's Ti bonded to 4 Cl; its own record has a doubt; its sort is unchecked against measurements. The runs have no spin, and for such a Ti cases with and without spin compare poorly.", "RPBE": -6.54, "PBEsol": -6.34}, {"member": "TiCp(NMe2)3", "note": "2p3/2 of Ti in C6H18N3Ti, bonded to 3 N and H, and to 2 Si of the surface; counted from free TiCp(NMe2)3's Ti bonded to 3 N and 5 C; its own record has a doubt; its sort is unchecked against measurements. The runs have no spin, and for such a Ti cases with and without spin compare poorly.", "RPBE": -2.42, "PBEsol": -2.22}, {"member": "Ti(NEtMe)4", "note": "2p3/2 of Ti in C9H24N3Ti, bonded to 3 N, and to 2 Si and Ti of the surface; counted from free Ti(NEtMe)4's Ti bonded to 4 N; its own record has a doubt; its sort is unchecked against measurements. The runs have no spin, and for such a Ti cases with and without spin compare poorly.", "RPBE": -1.9, "PBEsol": -1.68}]}, {"quantity": "shift from the substrate's own line, of a surface atom that the species has changed, in eV", "methods_and_checks": ["Plane-wave PAW DFT in VASP 6.6.1, as the difference of total energies with and without a core hole, corrected on a surface for the hole's periodic images. Each functional takes the same structure, which r²SCAN+rVV10 in our DFT code relaxed, mostly from a learned potential's proposal. Each element's binding energies are tied to one measured line, so the functionals' agreement on their size shows little, and it's their changes between members that test them. The runs have a frozen core, and on our test molecules r²SCAN's 2p shifts of Al, Si, P and S were on average 6 to 7% larger than all-electron PySCF's, by up to 0.6 eV, and some metals' were off by as large a share or more. A small shift whose initial- and final-state parts nearly cancel can be off by a larger one. A member with unlike atoms of an element gives the sort that its note names. Unless the quantity names an element, that atom can be of another element from one member to the next, as the one that binds comes first. Outside metals each face has its own zero, its vacuum level, so a change of binding energy between faces includes that of their potentials, and spectra wouldn't show it as it stands. Members can differ in their site and coverage, and their own records have the known errors."], "members": [{"member": "TiCl4", "note": "2p3/2 of surface Ti bonded to 8 Si, and to Cl of the species; its sort is unchecked against measurements", "r²SCAN": 0.72, "RPBE": 0.66, "PBEsol": 0.66}, {"member": "TiCp(NMe2)3", "note": "2p3/2 of surface Ti bonded to 8 Si, and to N of the species; its sort is unchecked against measurements", "r²SCAN": 0.74, "RPBE": 0.68, "PBEsol": 0.68}, {"member": "Ti(NEtMe)4", "note": "2p3/2 of surface Ti bonded to 7 Si, and to N and Ti of the species; its sort is unchecked against measurements", "r²SCAN": 0.86, "RPBE": 0.79, "PBEsol": 0.78}], "agreement": {"margin": 0.1, "all methods": {"on_each_member's_sign": {"agree": 3, "disagree": 0}, "on_each_pair's_order": {"agree": 1, "disagree": 0, "too_close_to_tell": 2}}, "RPBE against r²SCAN": {"on_each_member's_sign": {"agree": 3, "disagree": 0}, "on_each_pair's_order": {"agree": 2, "disagree": 0, "too_close_to_tell": 1}, "mean_difference": -0.0633, "mean_absolute_difference_as_percent_of_the_mean_size": 8.2, "mean_absolute_difference_in_changes_between_members_as_percent_of_their_mean_size": null}, "PBEsol against r²SCAN": {"on_each_member's_sign": {"agree": 3, "disagree": 0}, "on_each_pair's_order": {"agree": 1, "disagree": 0, "too_close_to_tell": 2}, "mean_difference": -0.0667, "mean_absolute_difference_as_percent_of_the_mean_size": 8.6, "mean_absolute_difference_in_changes_between_members_as_percent_of_their_mean_size": null}}}, {"quantity": "N 1s binding energy from the Fermi level, in eV", "methods_and_checks": ["Plane-wave PAW DFT in VASP 6.6.1, as the difference of total energies with and without a core hole, corrected on a surface for the hole's periodic images. Each functional takes the same structure, which r²SCAN+rVV10 in our DFT code relaxed, mostly from a learned potential's proposal. Each element's binding energies are tied to one measured line, so the functionals' agreement on their size shows little, and it's their changes between members that test them. The runs have a frozen core, and on our test molecules r²SCAN's 2p shifts of Al, Si, P and S were on average 6 to 7% larger than all-electron PySCF's, by up to 0.6 eV, and some metals' were off by as large a share or more. A small shift whose initial- and final-state parts nearly cancel can be off by a larger one. A member with unlike atoms of an element gives the sort that its note names. Unless the quantity names an element, that atom can be of another element from one member to the next, as the one that binds comes first. Outside metals each face has its own zero, its vacuum level, so a change of binding energy between faces includes that of their potentials, and spectra wouldn't show it as it stands. Members can differ in their site and coverage, and their own records have the known errors."], "members": [{"member": "TiCp(NMe2)3", "note": "1s of N in C6H18N3Ti, bonded to 2 C and Ti, and to Ti of the surface; its sort is unchecked against measurements", "r²SCAN": 398.35, "RPBE": 398.34, "PBEsol": 398.5}, {"member": "Ti(NEtMe)4", "note": "1s of N in C3H8N, bonded to 2 C, and to Ti of the surface; its sort is unchecked against measurements", "r²SCAN": 397.52, "RPBE": 397.54, "PBEsol": 397.75}], "agreement": {"margin": 0.1, "all methods": {"on_each_member's_sign": {"agree": 2, "disagree": 0}, "on_each_pair's_order": {"agree": 1, "disagree": 0}}, "RPBE against r²SCAN": {"on_each_member's_sign": {"agree": 2, "disagree": 0}, "on_each_pair's_order": {"agree": 1, "disagree": 0}, "mean_difference": 0.005, "mean_absolute_difference_as_percent_of_the_mean_size": 0.0, "mean_absolute_difference_in_changes_between_members_as_percent_of_their_mean_size": 3.6}, "PBEsol against r²SCAN": {"on_each_member's_sign": {"agree": 2, "disagree": 0}, "on_each_pair's_order": {"agree": 1, "disagree": 0}, "mean_difference": 0.19, "mean_absolute_difference_as_percent_of_the_mean_size": 0.0, "mean_absolute_difference_in_changes_between_members_as_percent_of_their_mean_size": 9.6}}}, {"quantity": "C 1s binding energy from the Fermi level, in eV", "methods_and_checks": ["Plane-wave PAW DFT in VASP 6.6.1, as the difference of total energies with and without a core hole, corrected on a surface for the hole's periodic images. Each functional takes the same structure, which r²SCAN+rVV10 in our DFT code relaxed, mostly from a learned potential's proposal. Each element's binding energies are tied to one measured line, so the functionals' agreement on their size shows little, and it's their changes between members that test them. The runs have a frozen core, and on our test molecules r²SCAN's 2p shifts of Al, Si, P and S were on average 6 to 7% larger than all-electron PySCF's, by up to 0.6 eV, and some metals' were off by as large a share or more. A small shift whose initial- and final-state parts nearly cancel can be off by a larger one. A member with unlike atoms of an element gives the sort that its note names. Unless the quantity names an element, that atom can be of another element from one member to the next, as the one that binds comes first. Outside metals each face has its own zero, its vacuum level, so a change of binding energy between faces includes that of their potentials, and spectra wouldn't show it as it stands. Members can differ in their site and coverage, and their own records have the known errors."], "members": [{"member": "TiCp(NMe2)3", "note": "1s of C in C5H5, bonded to H and 2 C, and to Ti of the surface; its sort is unchecked against measurements", "r²SCAN": 284.45, "RPBE": 284.43, "PBEsol": 284.52}, {"member": "Ti(NEtMe)4", "note": "1s of C in C9H24N3Ti, bonded to 3 H and N; the mean of 2 at 285.45 and 1 at 285.79 in r²SCAN; its sort is unchecked against measurements", "r²SCAN": 285.57, "RPBE": 285.51, "PBEsol": 285.49}], "agreement": {"margin": 0.1, "all methods": {"on_each_member's_sign": {"agree": 2, "disagree": 0}, "on_each_pair's_order": {"agree": 1, "disagree": 0}}, "RPBE against r²SCAN": {"on_each_member's_sign": {"agree": 2, "disagree": 0}, "on_each_pair's_order": {"agree": 1, "disagree": 0}, "mean_difference": -0.04, "mean_absolute_difference_as_percent_of_the_mean_size": 0.0, "mean_absolute_difference_in_changes_between_members_as_percent_of_their_mean_size": 3.6}, "PBEsol against r²SCAN": {"on_each_member's_sign": {"agree": 2, "disagree": 0}, "on_each_pair's_order": {"agree": 1, "disagree": 0}, "mean_difference": -0.005, "mean_absolute_difference_as_percent_of_the_mean_size": 0.0, "mean_absolute_difference_in_changes_between_members_as_percent_of_their_mean_size": 13.4}}}]}